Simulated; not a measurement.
{"formula": "Ba2CaSn6", "space_group": "P-3m1", "property": "plasma frequency and Fermi velocity", "method": {"name": "r²SCAN", "program": "The DFT code and BoltzTraP2 26.3.1", "known_error": "In our tests on 28 metals, its plasma frequencies missed the measured ones by 13% in the median and were mostly too high, most of all in the magnets Fe and FeSn, at 1.7 and 2.6 times the measured."}, "notes": ["BoltzTraP2 interpolated the bands from 238 irreducible k-points. The sums over the Fermi surface are at 300 K, without spin–orbit coupling. The plasma frequency is Drude's, unscreened. All electrons are taken to have one mean free path λ, which isn't calculated. Correlations that make electrons heavier are left out."], "values": {"plasma_frequency_eV": 3.89, "rms_fermi_velocity_1e5_m_per_s": 6.16, "resistivity_times_mean_free_path_1e-16_ohm_m2": 21.1, "lowest_plasma_frequency_eV": 2.04, "highest_plasma_frequency_eV": 4.55, "resistivity_times_mean_free_path_along_best_axis_1e-16_ohm_m2": 15.8, "resistivity_times_mean_free_path_along_worst_axis_1e-16_ohm_m2": 64.0}, "structure": {"cell": {"a": 7.176, "c": 6.512}, "sites": [["Ba", "2d", "1/3", "2/3", 0.1613], ["Ca", "1a", 0, 0, 0], ["Sn", "6i", 0.1866, 0.8134, 0.6503]], "relaxed_in": "r²SCAN", "starting_structure": "a calculated one from the Alexandria database"}, "ground_state": {"method": "r²SCAN", "program": "dft", "energy_above_hull_meV_per_atom": 106, "magnetic_order": "none"}, "notes_on_the_results": {"notes": ["The plasma frequency is 4.55 eV in the ab plane and 2.04 along c, with a root mean square of 3.89. On their own k-mesh, these sums have 0.49 states per eV and atom at the Fermi level.", "The resistivity times λ is 15.8 × 10⁻¹⁶ Ω m² in the ab plane and 64.0 along c, with a harmonic mean of 21.1."]}, "run_times": {"this_property": ["r²SCAN single point with band energies (9 atoms, 180 k-points, bands at 42 k-points): 16 s on 4 vCPUs (AMD EPYC).", "r²SCAN single point with band energies, 4 runs (9 atoms, 180 k-points): from 9 s (bands at 238 k-points) to 19 s (bands at 320 k-points) on 16 vCPUs (AMD EPYC), summing to 55 s.", "BoltzTraP2, band interpolation and Boltzmann transport, 3 runs (9 atoms, 5 bands): from 6 s (42 irreducible k-points) to 6 s (238 irreducible k-points) on 4 vCPUs (AMD EPYC), summing to 18 s.", "Together these used 17 vCPU-minutes."]}}